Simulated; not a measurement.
{"formula": "PrAlO3", "space_group": "R-3c", "property": "relaxed structure and ground state", "method": {"name": "optB86b-vdW", "program": "VASP 6.6.1", "in_general": "The crystal is relaxed with density functional theory in VASP, a plane-wave PAW code, using optB86b-vdW, a nonlocal van der Waals functional, with spin. DFT starts from a learned potential's guess (PET-MAD or PET-OMat) where that lies near the starting structure, and from the starting structure too where the guess goes far. A few collinear magnetic orders are tried wherever a moment survives, and the relaxation keeps the starting symmetry unless such an order lowers it. All this is at 0 K, for perfectly ordered crystals, without zero-point energy, spin–orbit coupling or a Hubbard U. VASP gives the energies, forces and stresses, and our own optimiser moves the atoms and the cell, with the stress corrected for the finite cutoff.", "caveats": ["Holding 4f in the core can leave false steps in formation energy against La and Lu, which keep it in the valence. We haven't measured them in optB86b-vdW. A frozen 4f shell overstates the lanthanides' contraction. In our r²SCAN tests against measured cells, insulators' volumes were typically 2% too large with Pr or Nd and 1 to 2% too small with Dy to Tm, against 0.5% too large with Y, La or Lu.", "Our PAW files hold the 4f electrons of Pr in the core, as those of a trivalent ion, so its 4f moments and levels are left out unless a method treats that shell by name."]}, "notes": ["Pr is calculated as trivalent, with its 4f electrons held in the core, so their moment and levels are left out.", "Holding 4f in the core can leave false steps in formation energy against La and Lu, which keep it in the valence. We haven't measured them in optB86b-vdW. A frozen 4f shell overstates the lanthanides' contraction. In our r²SCAN tests against measured cells, insulators' volumes were typically 2% too large with Pr or Nd and 1 to 2% too small with Dy to Tm, against 0.5% too large with Y, La or Lu."], "structure": {"cell": {"a": 5.365, "c": 12.998}, "sites": [["Pr", "6a", 0, 0, 0.25], ["Al", "6b", 0, 0, 0], ["O", "18e", 0.455, 0, 0.25]], "relaxed_in": "optB86b-vdW", "starting_structure": "a calculated one from the Materials Project", "before_relaxation": {"space_group": "R-3c", "cell": {"a": 5.348, "c": 12.972}, "sites": [["Pr", "6a", 0, 0, 0.25], ["Al", "6b", 0, 0, 0], ["O", "18e", 0.4575, 0, 0.25]]}}, "values": {"volume_Å3_per_atom": 10.8, "density_g_per_cm3": 6.64, "formation_energy_eV_per_atom": -3.486, "band_gap_eV": 4.1, "least_direct_gap_eV": 4.13, "magnetic_order_without_4f_moments": "none"}, "notes_on_the_results": {"notes": ["Relaxed PrAlO₃: space group R-3c, 10 atoms in the primitive cell, 10.80 Å³ per atom, 6.64 g/cm³", "Neighbours: Pr has 12 O (3 at 2.44, 6 at 2.67 and 3 at 2.92 Å) [PrO₁₂ cuboctahedron]. Al has 6 O at 1.91 Å [AlO₆ octahedron]. O has 2 Al at 1.91 Å (165° apart) and 4 Pr (1 at 2.44, 2 at 2.67 and 1 at 2.92 Å). The shortest Pr–Al distance is 3.25 Å, Pr–Pr 3.78 Å and Al–Al 3.78 Å.", "Formation energy: −3.486 eV per atom, from double hcp Pr (space group P6_3/mmc), fcc Al (space group Fm-3m) and O₂ molecules.", "Magnetism: no moments survive from a start with parallel spins. Pr's 4f moment is left out, since its 4f electrons are held in the core.", "Band gap (optB86b-vdW): 4.10 eV, indirect, from the zone-boundary point k = (0, 0.5, 1) to Γ. The least direct gap is 4.13 eV, at Γ. Here k is in the reciprocal axes of the conventional cell."]}, "run_times": {"this_calculation": ["VASP, optB86b-vdW single point, 2 runs (10 atoms): 28 s (50 k-points, spin-polarised, light settings) and 40 s (6×6×6 k-mesh) on 16 vCPUs (Intel Xeon).", "The learned potential PET-OMat, finite-difference Hessian to precondition DFT's relaxation (10 atoms): 12 s on 4 vCPUs (AMD EPYC).", "VASP, optB86b-vdW relaxation (10 atoms, 50 k-points, 3 steps): 52 s on 16 vCPUs (Intel Xeon).", "VASP, optB86b-vdW single point with band energies (10 atoms, 108 k-points, bands at 81 k-points): 51 s on 16 vCPUs (AMD EPYC).", "Together these used 46 vCPU-minutes."]}}